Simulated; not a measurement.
{"formula": "CuF", "space_group": "F-43m", "property": "relaxed structure and ground state", "method": {"name": "revPBE+D3", "program": "dft", "in_general": "The crystal is relaxed with density functional theory in a plane-wave PAW code, using revPBE+D3, with spin. That is revPBE, a GGA functional, with the D3(BJ) correction for dispersion forces. DFT starts from a learned potential's guess (PET-MAD or PET-OMat) where that lies near the starting structure, and from the starting structure too where the guess goes far. A few collinear magnetic orders are tried wherever a moment survives, and the relaxation keeps the starting symmetry unless such an order lowers it. All this is at 0 K, for perfectly ordered crystals, without zero-point energy, spin–orbit coupling or a Hubbard U.", "caveats": ["This zinc-blende CuF rests on an early report, and its existence is doubted."]}, "values": {"volume_Å3_per_atom": 14.25, "density_g_per_cm3": 4.81, "formation_energy_eV_per_atom": -0.494, "band_gap_eV": 0.0, "magnetic_order": "none"}, "structure": {"cell": {"a": 4.849}, "sites": [["Cu", "4a", 0, 0, 0], ["F", "4c", 0.25, 0.25, 0.25]], "relaxed_in": "revPBE+D3", "starting_structure": "a calculated one from the Materials Project", "before_relaxation": {"space_group": "F-43m", "cell": {"a": 4.847}, "sites": [["Cu", "4a", 0, 0, 0], ["F", "4c", 0.25, 0.25, 0.25]]}}, "notes_on_the_results": {"notes": ["Relaxed CuF: space group F-43m, 2 atoms in the primitive cell, 14.25 Å³ per atom, 4.81 g/cm³", "Neighbours: Cu has 4 F at 2.10 Å [CuF₄ tetrahedron]. F has 4 Cu at 2.10 Å. The shortest Cu–Cu distance is 3.43 Å.", "Formation energy: −0.494 eV per atom, from fcc Cu (space group Fm-3m) and F₂ molecules.", "Magnetism: no moments. No lower state came from starting with parallel or opposed spins. The first, coarse run had moments, which died in the relaxation.", "Band gap (revPBE+D3): none, so it is a metal. The density of states at the Fermi level, averaged over about 0.1 eV, is 0.79 per eV per atom."]}, "run_times": {"this_calculation": ["The learned potential PET-MAD, first guess at the structure, which DFT may not use (2 atoms): 13 s on 4 vCPUs (Intel Xeon).", "revPBE+D3 single point, 7 runs: from 1 s (2 atoms, 9×9×9 k-mesh, light settings) to 4 s (4 atoms, 432 k-points, spin-polarised, light settings) on 4 vCPUs, summing to 18 s.", "revPBE+D3 relaxation, 2 runs (2 atoms): 7 s (19×19×19 k-mesh, 4 steps) and 19 s (15×15×15 k-mesh, spin-polarised, 5 steps) on 4 vCPUs (AMD EPYC).", "revPBE+D3 single point with band energies (2 atoms, 12×12×12 k-mesh, bands at 232 k-points): 4 s on 4 vCPUs (Intel Xeon).", "s-dftd3, D3 dispersion energies at several volumes (2 atoms): 1 s on 4 vCPUs (Intel Xeon).", "Together these used 4.1 vCPU-minutes."]}}